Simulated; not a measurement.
{"formula": "Pb2HgCrO6", "space_group": "P-1", "property": "electric field gradients and quadrupole couplings", "method": {"name": "r²SCAN+rVV10", "program": "dft", "known_error": "These runs use's own PAW data, which differ from the ground state's."}, "notes": ["The gradients are for atoms at rest. Vzz is the tensor's principal value of largest size. A coupling is the size of eQVzz/h, for the isotope's tabulated quadrupole moment Q (Stone, IAEA, INDC(NDS)-0833, 2021). A site's number counts its element's sites in the structure's order.", "Spin–orbit coupling is left out, which can move the gradients at and beside Pb and Hg. In our tests it moved some heavy elements' by next to nothing, and Bi's in Bi₂Se₃ by over half.", "The remaining notes are on the crystal's structure and ground state.", "The gap in r²SCAN+rVV10 is typically 20 to 30% too narrow, by our tests."], "caution": "Some of these results are doubtful; see the notes after them.", "structure": {"cell": {"a": 6.474, "b": 7.152, "c": 7.609, "alpha": 91.83, "beta": 92.36, "gamma": 111.58}, "sites": [["Pb", "2i", 0.1787, 0.2487, 0.3932], ["Pb", "2i", 0.221, 0.2453, 0.8657], ["Hg", "2i", 0.3134, 0.7999, 0.3669], ["Cr", "2i", 0.2995, 0.7351, 0.8519], ["O", "2i", 0.0537, 0.8906, 0.3678], ["O", "2i", 0.1622, 0.8898, 0.8701], ["O", "2i", 0.1584, 0.5501, 0.7097], ["O", "2i", 0.326, 0.6379, 0.0395], ["O", "2i", 0.4181, 0.2735, 0.625], ["O", "2i", 0.45, 0.1482, 0.2163]], "relaxed_in": "r²SCAN+rVV10", "starting_structure": "a measured one from the Crystallography Open Database"}, "values": {"sites": {"Pb1": {"Vzz_1e21_V_per_m2": -33.8, "asymmetry": 0.53}, "Pb2": {"Vzz_1e21_V_per_m2": -41.9, "asymmetry": 0.39}, "Hg": {"Vzz_1e21_V_per_m2": -65.7, "asymmetry": 0.12, "Vzz_axis": "towards a neighbouring O", "isotope": "201Hg", "quadrupole_coupling_size_MHz": 615, "highest_NQR_line_MHz": 308}, "Cr": {"Vzz_1e21_V_per_m2": -1.34, "asymmetry": 0.38, "isotope": "53Cr", "quadrupole_coupling_size_MHz": 4.86, "highest_NQR_line_MHz": 2.48}, "O1": {"Vzz_1e21_V_per_m2": 8.85, "asymmetry": 0.1, "isotope": "17O", "quadrupole_coupling_size_MHz": 5.48, "highest_NQR_line_MHz": 1.64}, "O2": {"Vzz_1e21_V_per_m2": 3.64, "asymmetry": 0.32, "isotope": "17O", "quadrupole_coupling_size_MHz": 2.25, "highest_NQR_line_MHz": 0.663}, "O3": {"Vzz_1e21_V_per_m2": 2.07, "asymmetry": 0.9, "isotope": "17O", "quadrupole_coupling_size_MHz": 1.28, "highest_NQR_line_MHz": 0.345}, "O4": {"Vzz_1e21_V_per_m2": 2.1, "asymmetry": 0.58, "isotope": "17O", "quadrupole_coupling_size_MHz": 1.3, "highest_NQR_line_MHz": 0.369}, "O5": {"Vzz_1e21_V_per_m2": 10.7, "asymmetry": 0.7, "isotope": "17O", "quadrupole_coupling_size_MHz": 6.59, "highest_NQR_line_MHz": 1.83}, "O6": {"Vzz_1e21_V_per_m2": 2.77, "asymmetry": 0.83, "isotope": "17O", "quadrupole_coupling_size_MHz": 1.71, "highest_NQR_line_MHz": 0.467}}}, "ground_state": {"method": "r²SCAN+rVV10", "program": "dft", "energy_above_hull_meV_per_atom": 0, "magnetic_order": "none"}, "notes_on_the_results": {"notes": ["We haven't compared a gradient at Pb1, Pb2 and Hg with measurement, so the known error doesn't cover it.", "Where the asymmetry is near 1, Vzz's sign and axis say little."]}, "run_times": {"this_property": ["r²SCAN+rVV10 single point with electric field gradients (20 atoms, 120 k-points): 96 s on 4 vCPUs (Intel Xeon)."]}}